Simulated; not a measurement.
{"formula": "Ag2MgGeO4", "space_group": "I-4", "property": "point defect", "of": {"defect": "Co on Mg's site"}, "method": {"name": "HSE06 supercell at one k-point, with the atoms held where r²SCAN left them after a search in PBEsol, and corrected for its size", "program": "VASP 6.6.1, with our DFT code for the band gap and the permittivities, and pydefect 0.10.1 for the correction", "known_error": "Twelve levels of V to Ni in five semiconductors, none an oxide or halide, lay 0.2 eV too near the valence band on average and up to 0.75."}, "notes": ["Charges from +3 to −1 were calculated, in a supercell of 64 atoms whose images lie 10.1 Å apart. There, at one mean-value k-point, away from Γ, VASP relaxed 27 defect structures with PBEsol, and then, with r²SCAN, the best at each charge that the defect held. A relaxation stops, often at its first step in the second functional, once it is predicted to gain under 4 meV more in the first or 8 meV in the second, and that gain is counted. One that runs out of steps may have up to 50 meV left. The size correction (after Kumagai and Oba) uses a static permittivity of 8.4 to 12.4 by axis.", "VASP then ran HSE06 on five of the defect's structures and on the perfect cell, with the atoms held. Those are the states that were stable in r²SCAN or might become so, with any other spin that lay lowest in PBEsol but that neither of the two could hold, and the hybrid hasn't tested any other charge. The valence-band top is the perfect cell's highest level, moved by r²SCAN's step from its k-point to the true top, and the gap of 2.0 eV is HSE06's by our DFT code.", "Only the nearest neighbours are listed, so longer bonds may be left out.", "The remaining notes are on the crystal's structure and ground state.", "r²SCAN puts Cu's and Ag's filled d levels too high, so such a compound's gap is typically 0.8 to 1.5 eV too narrow, and can close."], "caution": "Some of these results are doubtful; see the notes after them.", "structure": {"cell": {"a": 5.054, "c": 8.599}, "sites": [["Ag", "2a", 0, 0, 0], ["Ag", "2c", 0, 0.5, 0.25], ["Mg", "2b", 0, 0, 0.5], ["Ge", "2d", 0, 0.5, 0.75], ["O", "8g", 0.1624, 0.2665, 0.6324]], "relaxed_in": "r²SCAN", "starting_structure": "a calculated one from the Alexandria database"}, "values": {"host_band_gap_eV": 1.98, "stable_charges": [1, 0], "further_charges_may_be_stable": true, "transition_levels": [{"charges": "+1/0", "above_valence_band_eV": 0.83, "below_conduction_band_eV": 1.15}]}, "ground_state": {"method": "r²SCAN", "program": "our DFT code", "energy_above_hull_meV_per_atom": 42, "magnetic_order": "none"}, "notes_on_the_results": {"notes": ["As the Fermi level rises through the gap, the defect's charge goes from +1 to 0. (+1/0) lies 0.83 eV above the valence-band top and 1.15 eV below the conduction-band bottom. No negative state was found to be stable in the gap.", "Counting from the valence-band top, the study from r²SCAN's energies, in the same gap, has (+1/0) at 1.40 eV.", "At a charge of +1, with four unpaired electrons and 79% of the atoms' spin on one Co, it has 4 O at 1.88 Å, where Mg had 4 O at 1.95 Å. At a charge of 0, with three unpaired electrons and 92% of the atoms' spin on one Co, it has 4 O at 1.94 Å, where Mg had 4 O at 1.95 Å.", "In HSE06 some of the charge is in a band at a charge of +2 and −1, so those are left out.", "At a charge of +3 the run of a structure that isn't among the stable ones in r²SCAN didn't finish soundly, and is left out.", "Where Co has a partly filled d or f shell, its levels are less sure, since its structures and spins come from semilocal functionals, and a hybrid too can misplace such a shell. At a charge of +3 a state with four unpaired electrons lay lowest in PBEsol, but had some of its charge in a band. So the one that was kept, with no unpaired electrons, may be an excited state, and that charge more stable than it seems."]}, "run_times": {"this_property": ["Our DFT code, r²SCAN single point (8 atoms, 75 k-points): 3 s on 4 vCPUs (AMD EPYC 9R05).", "Our DFT code, HSE06 single point with band energies (8 atoms, 128 k-points, bands at 1 k-point): 35 s on 16 vCPUs (Intel Xeon).", "Our DFT code, r²SCAN single point with band energies (8 atoms, 6×6×6 k-mesh, bands at 4 k-points): 6 s on 4 vCPUs (Intel Xeon 6975P-C).", "Our DFT code, r²SCAN DFPT Γ-point phonons, permittivity and Born charges with their ground state (8 atoms, 6×6×6 k-mesh, further k-points of its own for the field's response): 1.9 min on 4 vCPUs (AMD EPYC 9R45).", "pydefect, finite-size charge corrections, 31 runs: 2 to 4 s each on 4 vCPUs, summing to 72 s.", "Its runs, timed or not, include those on the perfect crystal, and the semilocal search for the defect's structures."]}}